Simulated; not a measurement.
{"formula": "SrPdCuAl", "space_group": "R3m", "property": "relaxed structure and formation energy", "method": {"name": "r²SCAN", "program": "dft", "known_error": "On alloys and other crystals with few anions or none in our tests, it missed measured formation enthalpies by 0.05 eV per atom and volumes by 1.5% on average. Its competing phases and elements may have used any of our builds. Put on one zero, their energies agreed within 0.13 meV per atom in nine of ten, but about one magnetic run in fifty ended in another state."}, "notes": ["A learned potential took the relaxation's first steps, and DFT finished it. No distortion of lower symmetry was looked for, except any that an order of spins or orbitals brings, so the crystal may be unstable against one.", "The hull is built from a list of measured and predicted phases of these elements, in the same method. Most of those were relaxed by a learned potential and then loosely by DFT, which in a few left the potential's cell as it was.", "In our tests the cohesive energies of 22 transition metals missed by 0.4 eV per atom on average, and a compound carries its elements' errors in proportion.", "The states at the Fermi level are averaged over about 0.1 eV.", "Our list of phases has no other structure of this formula, so none was compared."], "values": {"formation_energy_eV_per_atom": -0.527, "energy_above_hull_meV_per_atom": 9, "cohesive_energy_eV_per_atom": 3.87, "band_gap_eV": 0.0, "states_at_fermi_level_per_eV_per_atom": 0.47, "unenhanced_sommerfeld_coefficient_mJ_per_K2_per_mol_of_atoms": 1.1, "density_g_per_cm3": 5.4, "volume_Å3_per_atom": 21.87, "magnetic_order": "none", "dimensions_of_bonding": 3, "is_polar": true, "nearest_neighbours_Å": {"Pd–Al": 2.53, "Cu–Al": 2.54, "Sr–Cu": 3.05}, "neighbours": {"Sr": "4 Cu (1 at 3.05 and 3 at 3.41 Å), 4 Pd (1 at 3.09 and 3 at 3.38 Å) and 6 Al (3 at 3.62 and 3 at 3.72 Å)", "Pd": "3 Al at 2.53 Å, 3 Cu at 2.63 Å and 4 Sr (1 at 3.09 and 3 at 3.38 Å)", "Cu": "3 Al at 2.54 Å, 3 Pd at 2.63 Å and 4 Sr (1 at 3.05 and 3 at 3.41 Å)", "Al": "3 Pd at 2.53 Å, 3 Cu at 2.54 Å and 6 Sr (3 at 3.62 and 3 at 3.72 Å) [distorted icosahedron]"}, "lowest_mixture_of_other_formulas": [{"formula": "Sr2Pd2Al", "space_group": "C2/c", "share_of_atoms": 0.455, "formation_energy_eV_per_atom": -0.692, "structure_is_by_analogy": true}, {"formula": "SrCu9Al4", "space_group": "I4/mcm", "share_of_atoms": 0.318, "formation_energy_eV_per_atom": -0.254, "structure_is_from": "Alexandria"}, {"formula": "SrPd3Al2", "space_group": "P6/mmm", "share_of_atoms": 0.136, "formation_energy_eV_per_atom": -0.858, "structure_is_by_analogy": true}, {"formula": "SrCu2Al", "space_group": "R-3m", "share_of_atoms": 0.091, "formation_energy_eV_per_atom": -0.258, "structure_is_by_analogy": true}], "energy_above_that_mixture_meV_per_atom": 9}, "structure": {"cell": {"a": 4.34, "c": 16.083}, "sites": [["Sr", "3a", 0, 0, 0], ["Pd", "3a", 0, 0, 0.1923], ["Cu", "3a", 0, 0, 0.8103], ["Al", "3a", 0, 0, 0.5045]], "relaxed_in": "r²SCAN", "before_relaxation": {"source": "a calculated one from the Alexandria database", "space_group": "R3m", "cell": {"a": 4.375, "c": 16.127}, "sites": [["Sr", "3a", 0, 0, 0], ["Pd", "3a", 0, 0, 0.1937], ["Cu", "3a", 0, 0, 0.8083], ["Al", "3a", 0, 0, 0.5045]]}}, "notes_on_the_results": {"notes": ["The formation energy is relative to fcc Sr (ferromagnetic in r²SCAN, unlike the real metal; the moments lower that metal by about 8 meV per Sr atom), fcc Pd (ferromagnetic in r²SCAN, unlike the real metal; the moments lower that metal by about 10 meV per Pd atom), fcc Cu and fcc Al.", "The Sr₂Pd₂Al in the mixture lies 5 meV per atom below a measured form, which is in space group Fdd2 (COD 1561386).", "No lower state came from starting with parallel spins."]}, "run_times": {"relaxation_and_ground_state": ["The learned potential PET-MAD, first guess at the structure, which DFT may not use (4 atoms): 11 s on 4 vCPUs (AMD EPYC).", "r²SCAN single point, 4 runs (4 atoms): from 7 s (128 k-points, spin-polarised) to 11 s (432 k-points, spin-polarised, light settings) on 4 vCPUs (AMD EPYC), summing to 38 s.", "r²SCAN relaxation (4 atoms, 500 k-points, 5 steps): 20 s on 4 vCPUs (AMD EPYC).", "r²SCAN relaxation (4 atoms, 2,560 k-points, 4 steps): 15 s on 16 vCPUs (AMD EPYC).", "r²SCAN single point with band energies (4 atoms, 675 k-points, bands at 264 k-points): 21 s on 4 vCPUs (AMD EPYC).", "Together these used 10 vCPU-minutes."]}}